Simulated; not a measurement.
{"formula": "Rb3SiTe3", "space_group": "C2/m", "property": "Bader charges", "method": {"name": "r²SCAN+rVV10, with Bader's analysis of the density", "program": "our DFT code", "known_error": "In our tests on over 100 crystals, our DFT code's and VASP's mean charges of an element differed by 0.01 e in the median, and by about 0.3 e at most, in perchlorates, where our DFT code's match a calculation with all the electrons."}, "notes": ["A Bader charge is not an oxidation state: in a salt it's usually smaller, and in an alloy it also counts how the atoms share the space.", "Our own script averages the atoms' charges, and gives any maximum of the density on a bond between two like atoms of a non-metal or metalloid to those atoms.", "The values leave out spin–orbit coupling.", "The remaining notes are on the crystal's structure and ground state.", "The gap in r²SCAN+rVV10 is typically 20 to 30% too narrow, by our tests."], "caution": "The crystal's structure or ground state is in some doubt; see the notes after the results.", "structure": {"cell": {"a": 9.866, "b": 14.046, "c": 9.05, "beta": 116.32}, "sites": [["Rb", "4e", 0.25, 0.25, 0], ["Rb", "4h", 0, 0.1618, 0.5], ["Rb", "4i", 0.2868, 0, 0.3244], ["Si", "4i", 0.3949, 0, 0.8638], ["Te", "4i", 0.1436, 0, 0.8776], ["Te", "8j", 0.0941, 0.3535, 0.2921]], "relaxed_in": "r²SCAN+rVV10", "starting_structure": "a calculated one from the Open Quantum Materials Database"}, "values": {"mean_charges_e": {"Rb": 0.78, "Si": 0.74, "Te": -1.03}, "mean_basin_volumes_Å3": {"Rb": 31.0, "Si": 16.8, "Te": 55.9}}, "ground_state": {"method": "r²SCAN+rVV10", "program": "our DFT code", "energy_above_hull_meV_per_atom": 0, "magnetic_order": "none"}, "notes_on_the_results": {"notes": ["The remaining notes are on the crystal's structure and ground state.", "Learned potentials relaxed some other structures of this formula and put them higher, and DFT didn't calculate them, so one may still be lower."]}, "run_times": {"this_property": ["Our DFT code, r²SCAN+rVV10 single point with Bader charges (14 atoms, 84 k-points): 25 s on 16 vCPUs (Intel Xeon)."]}}